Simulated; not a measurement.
{"material": "amorphous Al₅₁Ba₂₇Si₁₆Hf₆ oxynitride with 36% N", "family": "amorphous high-κ oxides", "design": {"base": "Al", "second": "Ba", "second_percent": 27, "third": "Hf", "third_percent": 6, "fourth": "Si", "fourth_percent": 16, "nitrogen": 36}, "nominal_atomic_percent": {"Al": 22.67, "Ba": 12.0, "Hf": 2.67, "N": 20.0, "O": 35.56, "Si": 7.11}, "method": "One cell of this glass, which learned potentials quenched from the melt and DFT then relaxed. One cell's values scatter about the glass's. Springs kept the hot anions from pairing. So fast a quench leaves more disorder than a real glass has, and the composition may really crystallise or unmix. VASP then calculated the cells in r²SCAN+rVV10 at one k-point, without spin. A cell counts as relaxed if no force is over 0.15 eV/Å. A learned potential proposes how the ions follow a strain or a field, and directions in which it slides are pinned. That can leave one cell's modulus a fifth too high. The moduli are Voigt's averages, an upper bound. Neighbours are counted within 1.32 times the cation's usual distance to its three nearest anions, and their means are over the cations. The mean bond length averages each kind of bond's median. The formation energy is from the elements' crystals and molecules, whose runs had their own cutoff and k-meshes, with no correction. The electrons' responses are plain r²SCAN's. The spectrum is of independent electrons on a finer mesh, with the empty bands raised by HSE06's shift. Tauc's line is fitted where α is 30,000 to 200,000 per cm, and no gap is given where it ends well below the cells' lowest transitions. The index is at 633 nm, from ε∞ in a finite field, with that spectrum's dispersion.", "check_against_measurements": {"summary": "Against measurements on dense films and bulk glasses of oxides and oxynitrides, this method's mean error, and its root-mean-square error in a change, were: density 1% low and 5% (45 cases); Young's modulus 18% low and 21% (29 cases); index 1% high and 3% (34 cases); dielectric constant κ 3% low and 37% (76 cases); Tauc gap 13% low and 23% (31 cases, and 1 with no value). Over amorphous materials of all sorts, they were 1% high and 2% for 50 bond lengths, and 1% high and 13% for 53 coordination numbers. No formation energy or thermal conductivity was compared.", "properties": {"density": {"bar": "met", "least_change_taken_as_resolved": "12%"}, "Young's modulus": {"bar": "missed, with an error in a change of 21% (23% among films), against a bar of 11% and 64% for predicting no change", "least_change_taken_as_resolved": "26%"}, "refractive index": {"bar": "missed, with an error in a change of 4.1% among films, against a bar of 3.5% and 19% for predicting no change", "least_change_taken_as_resolved": "7%"}, "dielectric constant κ": {"bar": "missed, with an error in a change of 37% (45% among films), against a bar of 15% and 90% for predicting no change", "least_change_taken_as_resolved": "57%"}, "Tauc gap": {"bar": "missed, with an error in a change of 23%, against a bar of 9% and 39% for predicting no change", "least_change_taken_as_resolved": "26%"}, "mean bond length": {"bar": "missed, with an error in a change of 2.7% among films, against a bar of 2% and 22% for predicting no change", "least_change_taken_as_resolved": "4%"}, "mean coordination number": {"bar": "missed, with an error in a change of 13% (15% among films), against a bar of 10% and 69% for predicting no change", "least_change_taken_as_resolved": "17%"}}}, "atoms_in_the_cell": {"Al": 22, "Ba": 12, "Hf": 3, "N": 20, "O": 35, "Si": 7}, "density_g_per_cm3": 4.393, "youngs_modulus_gpa": 104.41, "mean_coordination": 4.977, "mean_bond_length_angstrom": 2.21, "formation_energy_ev_per_atom": -2.497, "static_dielectric_constant": 11.051, "refractive_index": 1.88, "tauc_gap_ev": 4.398, "bulk_modulus_gpa": 72.24, "shear_modulus_gpa": 41.462, "electronic_dielectric_constant": 3.424, "hse06_gap_between_levels_at_gamma_ev": 3.778, "failures": [], "structure_from_the_learned_potential": {"cubic_cell_side_angstrom": 11.319, "positions_angstrom": {"Al": [[2.262, 1.375, 4.438], [8.122, 0.655, 5.821], [0.108, 0.994, 1.773], [6.343, 3.292, 2.955], [9.928, 1.335, 8.261], [3.969, 10.11, 9.084], [2.308, 0.19, 7.676], [9.001, 3.214, 4.857], [0.146, 0.395, 5.428], [3.709, 2.374, 8.824], [3.612, 3.662, 5.205], [8.366, 1.117, 2.675], [2.935, 6.499, 4.515], [0.954, 2.073, 10.07], [8.964, 7.251, 11.064], [0.345, 5.755, 9.454], [5.42, 7.79, 3.292], [0.675, 4.38, 3.855], [7.845, 2.597, 7.894], [5.518, 4.839, 9.221], [3.356, 9.771, 2.01], [5.103, 0.401, 2.899]], "Ba": [[6.876, 8.832, 6.8], [0.598, 9.903, 10.465], [8.754, 5.536, 8.197], [8.618, 6.289, 3.504], [9.907, 3.802, 0.37], [6.318, 9.97, 0.474], [6.191, 4.984, 5.828], [0.821, 3.627, 6.965], [3.215, 3.313, 1.892], [0.983, 6.984, 1.812], [3.51, 7.062, 7.798], [0.479, 7.913, 6.285]], "Hf": [[4.19, 6.847, 0.97], [3.461, 9.879, 4.812], [4.847, 0.925, 6.177]], "N": [[3.748, 4.26, 9.13], [4.859, 9.632, 3.208], [6.036, 6.365, 8.148], [0.755, 0.795, 3.54], [2.012, 9.52, 3.245], [1.966, 0.17, 5.911], [6.563, 1.503, 2.527], [5.205, 8.801, 9.416], [2.024, 3.207, 4.464], [3.995, 0.788, 4.312], [1.424, 1.31, 0.418], [8.291, 0.802, 7.633], [5.744, 6.039, 10.716], [3.915, 0.164, 1.463], [8.389, 5.883, 0.763], [10.921, 10.068, 4.758], [0.979, 4.008, 10.013], [11.092, 10.384, 1.795], [6.136, 7.376, 1.609], [3.795, 6.694, 2.936]], "O": [[0.499, 4.529, 2.131], [9.381, 2.994, 8.834], [1.973, 1.726, 8.602], [11.253, 5.91, 7.783], [6.551, 3.529, 8.639], [3.949, 2.709, 6.747], [7.793, 3.9, 3.768], [6.398, 7.268, 4.644], [2.997, 8.011, 5.476], [6.107, 4.523, 1.635], [10.485, 4.117, 4.724], [8.203, 10.332, 5.126], [3.157, 8.52, 0.752], [2.998, 5.26, 0.365], [9.334, 8.753, 3.124], [10.997, 0.888, 9.584], [1.194, 6.085, 4.342], [4.831, 10.207, 6.286], [3.033, 10.762, 10.437], [8.981, 1.463, 4.43], [3.821, 1.95, 10.613], [10.468, 6.617, 10.373], [9.401, 8.805, 0.47], [9.313, 8.002, 5.621], [8.354, 10.792, 1.933], [2.384, 9.793, 8.205], [7.769, 7.749, 9.814], [10.85, 1.356, 6.725], [8.335, 3.59, 6.45], [4.124, 0.522, 8.217], [9.815, 1.731, 1.784], [4.93, 3.604, 4.02], [3.541, 5.348, 5.729], [1.965, 6.388, 9.718], [6.583, 1.473, 5.682]], "Si": [[9.399, 9.33, 4.701], [9.541, 9.724, 1.794], [3.083, 0.737, 0.115], [6.717, 5.877, 0.882], [0.598, 10.378, 3.326], [2.527, 4.841, 10.156], [6.154, 7.361, 9.552]]}}, "structure_relaxed_by_dft": {"cubic_cell_side_angstrom": 11.297, "positions_angstrom": {"Al": [[2.261, 1.366, 4.419], [8.116, 0.638, 5.858], [0.095, 0.981, 1.786], [6.327, 3.283, 2.94], [9.92, 1.322, 8.269], [3.927, 10.084, 9.08], [2.286, 0.189, 7.667], [8.988, 3.199, 4.846], [0.173, 0.366, 5.419], [3.679, 2.387, 8.777], [3.595, 3.655, 5.194], [8.336, 1.117, 2.703], [2.943, 6.486, 4.488], [0.958, 2.075, 10.062], [8.941, 7.264, 11.03], [0.359, 5.778, 9.459], [5.422, 7.783, 3.265], [0.674, 4.38, 3.836], [7.854, 2.606, 7.905], [5.507, 4.838, 9.188], [3.366, 9.746, 1.979], [5.099, 0.384, 2.874]], "Ba": [[6.826, 8.788, 6.771], [0.571, 9.855, 10.456], [8.756, 5.579, 8.158], [8.583, 6.261, 3.461], [9.887, 3.767, 0.363], [6.414, 10.001, 0.397], [6.18, 4.957, 5.832], [0.776, 3.616, 6.954], [3.221, 3.312, 1.874], [0.979, 7.002, 1.8], [3.507, 7.069, 7.774], [0.511, 7.885, 6.277]], "Hf": [[4.186, 6.854, 0.937], [3.451, 9.855, 4.79], [4.815, 0.913, 6.164]], "N": [[3.741, 4.267, 9.082], [4.867, 9.625, 3.18], [6.024, 6.364, 8.121], [0.747, 0.772, 3.546], [2.023, 9.486, 3.224], [1.992, 0.157, 5.892], [6.542, 1.502, 2.496], [5.179, 8.791, 9.415], [2.009, 3.199, 4.449], [3.99, 0.775, 4.288], [1.402, 1.314, 0.443], [8.27, 0.801, 7.682], [5.73, 6.03, 10.682], [3.919, 0.162, 1.433], [8.384, 5.86, 0.713], [10.918, 10.014, 4.763], [0.985, 4.019, 10.005], [11.062, 10.336, 1.798], [6.151, 7.366, 1.593], [3.792, 6.708, 2.907]], "O": [[0.488, 4.537, 2.111], [9.416, 3.009, 8.798], [1.945, 1.738, 8.566], [11.251, 5.91, 7.781], [6.553, 3.54, 8.619], [3.938, 2.707, 6.736], [7.779, 3.874, 3.759], [6.387, 7.246, 4.627], [3.008, 7.988, 5.455], [6.106, 4.524, 1.634], [10.46, 4.116, 4.702], [8.212, 10.292, 5.165], [3.112, 8.506, 0.721], [3.025, 5.25, 0.356], [9.337, 8.701, 3.151], [10.978, 0.881, 9.594], [1.198, 6.081, 4.32], [4.796, 10.173, 6.292], [2.976, 10.759, 10.403], [8.96, 1.448, 4.451], [3.746, 1.979, 10.575], [10.481, 6.717, 10.341], [9.287, 8.819, 0.49], [9.296, 7.943, 5.656], [8.323, 10.757, 2.024], [2.344, 9.764, 8.192], [7.745, 7.756, 9.782], [10.834, 1.293, 6.728], [8.33, 3.569, 6.439], [4.098, 0.515, 8.212], [9.781, 1.715, 1.798], [4.921, 3.587, 4.016], [3.535, 5.338, 5.711], [1.985, 6.397, 9.711], [6.567, 1.424, 5.692]], "Si": [[9.398, 9.278, 4.731], [9.509, 9.697, 1.832], [3.05, 0.743, 0.12], [6.71, 5.87, 0.858], [0.604, 10.334, 3.32], [2.536, 4.836, 10.127], [6.129, 7.351, 9.529]]}}, "run_times": ["melt and quench on the learned potential PET-MAD-S 1.6 (with VASP's single points, to correct its pressure), 6 runs (99 to 101 atoms): 6,414 to 12,144 s each on 4 vCPUs (AMD EPYC).", "r²SCAN+rVV10 relaxation in VASP, 6 runs (99 to 101 atoms): 313 to 875 s each on 16 vCPUs (AMD EPYC, Intel Xeon).", "r²SCAN response to a field in VASP, 4 runs (99 to 101 atoms): 806 to 2,356 s each on 16 vCPUs (AMD EPYC, Intel Xeon).", "r²SCAN+rVV10 force constants in VASP, 4 runs (99 to 101 atoms): 555 to 814 s each on 16 vCPUs (AMD EPYC).", "r²SCAN+rVV10 elastic constants in VASP, 6 runs (99 to 101 atoms): 643 to 1,382 s each on 16 vCPUs (AMD EPYC, Intel Xeon).", "HSE06 levels in VASP, 4 runs (99 to 101 atoms): 164 to 234 s each on 16 vCPUs (AMD EPYC).", "r²SCAN optical spectrum in VASP, 4 runs (99 to 101 atoms): 566 to 865 s each on 16 vCPUs (AMD EPYC, Intel Xeon)."]}